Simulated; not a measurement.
{"formula": "ScRu4B4", "space_group": "I4_1/acd", "property": "core-level shift in X-ray photoemission", "of": {"line": "B 1s", "reference": "ZrB₂, in space group 191"}, "method": {"name": "r²SCAN without spin–orbit coupling, with a core electron lifted to the Fermi level on one atom in a supercell of 144 atoms, and the valence electrons relaxed (ΔSCF). Our own script subtracts the reference crystal's result", "program": "VASP 6.6.1", "known_error": "In our tests on 43 lines of metals it missed the measured shifts by 0.3 eV on average, and Pd's and Pt's in intermetallics were about 0.6 too high."}, "notes": ["A positive shift is a higher binding energy than the reference's. The initial-state part is from the level's depth in the ground state, and the screening part is positive where the hole is screened less well than in the reference. Satellites, vibrations and surfaces are left out.", "The level's depth is from the crystal's own cell, and the screening part from two runs of the supercell with the same settings, with the hole and without. There the hole's atom is a species of its own, and the others may have softer PAW files.", "The reference was calculated at its measured structure."], "structure": {"origin_choice": 2, "cell": {"a": 7.345, "c": 14.906}, "sites": [["Sc", "8b", 0, 0.25, 0.125], ["Ru", "32g", 0.1145, 0.0961, 0.4365], ["B", "32g", 0.1362, 0.0812, 0.2939]], "relaxed_in": "r²SCAN", "starting_structure": "a calculated one from the Materials Project"}, "values": {"binding_energy_from_the_fermi_level_eV": 187.53, "binding_energy_shift_eV": -0.37, "initial_state_part_eV": -0.13, "screening_part_eV": -0.24, "counted_from": "the Fermi level", "reference_counted_from": "the Fermi level"}, "ground_state": {"method": "r²SCAN", "program": "our DFT code", "energy_above_hull_meV_per_atom": 61, "magnetic_order": "none"}, "run_times": {"this_property": ["VASP, r²SCAN ground state with its core levels, 2 runs: 29 s (3 atoms, 8,379 k-points) and 15 min (36 atoms, 245 k-points) on 16 vCPUs (AMD EPYC).", "VASP, r²SCAN ΔSCF core-level binding energy from a ground state and a core-hole run, 2 runs: 12 min (81 atoms, 48 k-points) and 55 min (144 atoms, 3×3×3 k-mesh) on 16 vCPUs (AMD EPYC).", "Together these used 22 vCPU-hours.", "Its runs, timed or not, include those on its reference."]}}